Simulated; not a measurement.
{"formula": "Sr2CuGe2", "space_group": "C2/m", "property": "Bader charges", "method": {"name": "r²SCAN, with Bader's analysis of the density", "program": "our DFT code", "known_error": "In our tests on over 100 crystals, our DFT code's and VASP's mean charges of an element differed by 0.01 e in the median, and by about 0.3 e at most, in perchlorates, where our DFT code's match a calculation with all the electrons."}, "notes": ["Sites are numbered by element in the order of the structure's list, and are given only where an element's atoms differ by 0.05 e or more.", "A Bader charge is not an oxidation state: in a salt it's usually smaller, and in an alloy it also counts how the atoms share the space.", "Our own script averages the atoms' charges, and gives any maximum of the density on a bond between two like atoms of a non-metal or metalloid to those atoms.", "Electrons between the atoms, as in an electride, count as an atom's unless the density has a maximum there."], "values": {"mean_charges_e": {"Sr": 1.35, "Cu": -0.43, "Ge": -1.13}, "charges_of_unlike_sites_e": {"Sr1": 1.31, "Sr2": 1.39, "Ge1": -0.94, "Ge2": -1.33}, "mean_basin_volumes_Å3": {"Sr": 20.5, "Cu": 21.5, "Ge": 32.2}}, "structure": {"cell": {"a": 11.549, "b": 4.388, "c": 11.151, "beta": 116.11}, "sites": [["Sr", "4i", 0.1014, 0, 0.3996], ["Sr", "4i", 0.2882, 0, 0.851], ["Cu", "4i", 0.4404, 0, 0.1843], ["Ge", "4i", 0.0382, 0, 0.9123], ["Ge", "4i", 0.394, 0, 0.3874]], "relaxed_in": "r²SCAN", "starting_structure": "a calculated one from the Alexandria database"}, "ground_state": {"method": "r²SCAN", "program": "our DFT code", "energy_above_hull_meV_per_atom": 29, "magnetic_order": "none"}, "run_times": {"this_property": ["Our DFT code, r²SCAN single point with Bader charges (10 atoms, 400 k-points): 20 s on 16 vCPUs (AMD EPYC)."]}}